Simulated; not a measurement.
{"formula": "RbTlHgCl6", "space_group": "P312", "property": "band gap", "method": {"name": "HSE06, without phonons or spin–orbit coupling, but for the values that name the coupling", "program": "dft", "known_error": "In our tests on 150 semiconductors to which it gave 1 to 4 eV, HSE06 missed the measured gap by 0.3 eV on average, and was up to about 1 eV too narrow in ionic ones."}, "notes": ["HSE06's band edges were sought on its k-mesh, at points where the ground state's bands lie at or near their edges, and where its own levels pointed to a narrower gap. So a place that symmetry doesn't fix is usually taken from those bands, and is only rough.", "The change that spin–orbit coupling makes to the gap is from HSE06 made self-consistent with it.", "Coordinates of k are in the reciprocal axes of the conventional cell."], "structure": {"cell": {"a": 6.834, "c": 7.016}, "sites": [["Rb", "1a", 0, 0, 0], ["Tl", "1d", "1/3", "2/3", 0.5], ["Hg", "1f", "2/3", "1/3", 0.5], ["Cl", "6l", 0.0076, 0.3773, 0.2826]], "relaxed_in": "r²SCAN+rVV10", "starting_structure": "a calculated one from the Alexandria database"}, "values": {"band_gap_eV": 3.27, "gap_type": "indirect", "valence_top_at": "near k = (0.67, −0.33, 0.11)", "conduction_bottom_at": "Γ", "least_direct_gap_eV": 3.33, "least_direct_gap_at": "Γ", "band_gap_with_spin_orbit_eV": 3.25, "least_direct_gap_with_spin_orbit_eV": 3.31}, "ground_state": {"method": "r²SCAN+rVV10", "program": "dft", "energy_above_hull_meV_per_atom": 31, "band_gap_eV": 2.46, "band_gap_with_spin_orbit_eV": 2.43, "magnetic_order": "none"}, "run_times": {"this_property": ["HSE06 single point with band energies, 2 runs (9 atoms): 16 s (3×3×3 k-mesh, bands at 1 k-point) and 44 s (4×4×4 k-mesh, bands at 4 k-points) on 16 vCPUs (Intel Xeon).", "HSE06+SOC single point with band energies (9 atoms, 3×3×3 k-mesh, bands at 1 k-point): 89 s on 16 vCPUs (Intel Xeon).", "Together these used 40 vCPU-minutes."]}}